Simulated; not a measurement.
{"formula": "C5H3CdN5O2", "space_group": "P2_1/c", "property": "band gap under pressure", "method": {"name": "r²SCAN+rVV10, from cells of slightly less and more volume with the shape and atoms relaxed, at 0 K", "program": "dft", "known_error": "In our tests of r²SCAN on nine mostly stiff crystals without moments, the gap's dE/d ln V was on average 1.0 eV from the measured one and its dE/dP 7 meV per GPa, though a soft crystal's error per GPa can be many times that."}, "notes": ["Its molecules, chains or layers are only weakly bound to one another, so the modulus, and any slope per GPa, is rough.", "The remaining notes are on the crystal's structure and ground state.", "r²SCAN makes azides too stable beside N₂. So an azide can seem stable though the real one would release energy by giving off N₂.", "The gap in r²SCAN+rVV10 is typically 20 to 30% too narrow, by our tests."], "values": {"gap_slope_with_pressure_meV_per_GPa": -88.9, "gap_slope_with_log_volume_eV": 1.3, "least_direct_gap_slope_with_log_volume_eV": 1.07, "hydrostatic_bulk_modulus_GPa": 14.7}, "structure": {"cell": {"a": 11.519, "b": 10.016, "c": 6.467, "beta": 99.39}, "sites": [["Cd", "4e", 0.0823, 0.1348, 0.1465], ["C", "4e", 0.1104, 0.6676, 0.7584], ["C", "4e", 0.235, 0.6237, 0.7553], ["C", "4e", 0.3302, 0.7091, 0.815], ["C", "4e", 0.3612, 0.0408, 0.1885], ["C", "4e", 0.4555, 0.5448, 0.7515], ["O", "4e", 0.0279, 0.5855, 0.6955], ["O", "4e", 0.097, 0.7166, 0.322], ["N", "4e", 0.1589, 0.194, 0.4897], ["N", "4e", 0.2079, 0.1083, 0.6017], ["N", "4e", 0.2514, 0, 0.19], ["N", "4e", 0.2556, 0.0256, 0.7053], ["N", "4e", 0.4406, 0.6699, 0.8135], ["H", "4e", 0.3149, 0.6891, 0.3602], ["H", "4e", 0.3744, 0.1419, 0.1368], ["H", "4e", 0.4547, 0.0118, 0.7481]], "relaxed_in": "r²SCAN+rVV10", "starting_structure": "a measured one from the Crystallography Open Database"}, "ground_state": {"method": "r²SCAN+rVV10", "program": "dft", "energy_above_hull_meV_per_atom": 284, "band_gap_eV": 2.54, "magnetic_order": "none"}, "notes_on_the_results": {"notes": ["With 2% less and more volume (steps of 0.02 in ln V), and the shape and atoms relaxed, the pressure changes by +0.31 and −0.27 GPa, which is a bulk modulus of 14.7 GPa. Each 1% of volume changes a by 0.68%, b by −0.06% and c by 0.33%, and the angles too.", "The r²SCAN+rVV10 gap changes by −26 meV when squeezed and by +26 meV when stretched, so dE/d ln V is 1.30 eV and dE/dP is −88.9 meV per GPa.", "The least direct gap changes by −22 meV when squeezed and by +21 meV when stretched, so its dE/d ln V is 1.07 eV and its dE/dP is −72.9 meV per GPa."]}, "run_times": {"this_property": ["r²SCAN+rVV10 relaxation in a fixed cell, 9 runs (64 atoms, 60 k-points): from 44 s (4 steps) to 3.1 min (9 steps) on 16 vCPUs, summing to 14 min.", "r²SCAN+rVV10 single point with band energies, 3 runs (64 atoms, 16 k-points, bands at 59 k-points): 26 to 49 s each on 16 vCPUs, summing to 1.7 min.", "Together these used 4.1 vCPU-hours."]}}